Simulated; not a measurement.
{"formula": "VO(PO4)", "space_group": "P4/nmm", "property": "relaxed structure and formation energy", "method": {"name": "r²SCAN+rVV10", "program": "dft", "known_error": "On layered crystals in our tests, it missed measured formation enthalpies by 0.08 eV per atom and volumes by 1.9% on average. Its competing phases and elements may have used any of our builds. Put on one zero, their energies agreed within 0.13 meV per atom in nine of ten, but about one magnetic run in fifty ended in another state."}, "notes": ["A learned potential took the relaxation's first steps, and DFT finished it. No distortion of lower symmetry was looked for, except any that an order of spins or orbitals brings, so the crystal may be unstable against one.", "The hull is built from a list of measured and predicted phases of these elements, in the same method. Most of those were relaxed by a learned potential and then loosely by DFT, which in a few left the potential's cell as it was.", "In our tests the cohesive energies of 22 transition metals missed by 0.4 eV per atom on average, and a compound carries its elements' errors in proportion.", "A label such as O1 counts that element's sites, in the structure's order.", "The formation energy is relative to bcc V, black P (measured enthalpies usually start from red P or else from white P, which lies higher) and O₂ molecules.", "The gap in r²SCAN+rVV10 is typically 20 to 30% too narrow, by our tests."], "values": {"formation_energy_eV_per_atom": -2.455, "energy_above_hull_meV_per_atom": 21, "cohesive_energy_eV_per_atom": 5.7, "band_gap_eV": 1.73, "gap_is_direct": false, "least_direct_gap_eV": 1.98, "density_g_per_cm3": 3.38, "volume_Å3_per_atom": 11.36, "magnetic_order": "none", "dimensions_of_bonding": 2, "is_polar": false, "nearest_neighbours_Å": {"P–O": 1.54, "V–O": 1.57}, "neighbours": {"V": "5 O (1 at 1.57 and 4 at 1.88 Å) [VO₅ square pyramid]", "P": "4 O at 1.54 Å", "O1": "1 V at 1.57 Å", "O2": "1 P at 1.54 Å and 1 V at 1.88 Å (P–O–V 132°)"}, "lowest_mixture_of_other_formulas": [{"formula": "V2(PO4)3", "space_group": "P2_1/c", "share_of_atoms": 0.809, "formation_energy_eV_per_atom": -2.442, "structure_is_from": "the Materials Project"}, {"formula": "V2O5", "space_group": "P4/n", "share_of_atoms": 0.167, "formation_energy_eV_per_atom": -2.507, "structure_is_from": "our own calculations"}, {"formula": "O2", "space_group": "C2/m", "share_of_atoms": 0.024, "formation_energy_eV_per_atom": -0.068, "structure_is_from": "the Materials Project"}], "energy_above_that_mixture_meV_per_atom": -59}, "measured": ["Measured on VOPO4 (phase not stated): formation enthalpy -1658.5 kJ/mol (298 K).", "Measured on VPO5 (Pnma): volume 11.87 Å³/atom (diffraction)."], "structure": {"origin_choice": 2, "cell": {"a": 6.175, "c": 4.17}, "sites": [["V", "2c", 0.25, 0.25, 0.1231], ["P", "2a", 0.75, 0.25, 0], ["O", "2c", 0.25, 0.25, 0.7468], ["O", "8i", 0.25, 0.5485, 0.2158]], "relaxed_in": "r²SCAN+rVV10", "before_relaxation": {"source": "a calculated one from the Alexandria database", "space_group": "P4/nmm", "origin_choice": 2, "cell": {"a": 6.252, "c": 4.659}, "sites": [["V", "2c", 0.25, 0.25, 0.1085], ["P", "2a", 0.75, 0.25, 0], ["O", "2c", 0.25, 0.25, 0.765], ["O", "8i", 0.25, 0.5498, 0.1964]]}}, "notes_on_the_results": {"notes": ["Through its 5 O, V shares corners with 4 P. Through its 4 O, P shares corners with 4 V.", "The strongest bonds, judged by their lengths, form layers, and the shortest contact between those is V–O at 2.60 Å.", "The crystal lies 21 meV per atom above another structure of this formula, one from the Materials Project in space group P4/n. That structure has a formation energy of −2.477 eV per atom and 10.9 Å³ per atom, and is listed with 14 atoms in its primitive cell. On its own mesh of k-points, that structure's gap is 2.3 eV in r²SCAN+rVV10. The Materials Project or the COD lists a sample in that space group.", "The V₂O₅ in the mixture lies 13 meV per atom below a measured form, which is in space group Pmmn (COD 2020756).", "No moments survive from a start with parallel spins.", "The band gap is indirect, from Γ to M. The least direct gap lies at Γ."]}, "run_times": {"relaxation_and_ground_state": ["The learned potential PET-OMat, first guess at the structure, which DFT may not use (14 atoms): 11 s on 4 vCPUs (AMD EPYC).", "r²SCAN+rVV10 single point, 2 runs (14 atoms): 13 s (48 k-points, spin-polarised) and 14 s (216 k-points) on 4 vCPUs (Intel Xeon).", "r²SCAN+rVV10 relaxation, 2 runs (14 atoms): 12 s (54 k-points, 2 steps) and 23 s (48 k-points, 9 steps) on 4 vCPUs (Intel Xeon).", "r²SCAN+rVV10 single point with band energies, 2 runs (14 atoms, 54 k-points): 9 s (bands at 6 k-points) and 15 s (bands at 57 k-points) on 4 vCPUs (Intel Xeon).", "Together these used 6.5 vCPU-minutes."]}}